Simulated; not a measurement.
{"formula": "Bi12VO20", "space_group": "I23", "property": "vacancy", "of": {"defect": "V vacancy", "charge": 0}, "method": {"name": "r²SCAN+U (U = 1 eV on V) supercell, relaxed in a fixed cell", "program": "dft", "known_error": ""}, "notes": ["The values leave out spin–orbit coupling."], "caution": "The crystal's structure or ground state is in some doubt; see the notes after the results.", "values": {"formation_energy_with_its_atom_put_in_its_element_eV": null, "element_as": null, "change_of_net_moment_muB": null}, "structure": {"cell": {"a": 10.256}, "sites": [["Bi", "24f", 0.0222, 0.1765, 0.6764], ["V", "2a", 0, 0, 0], ["O", "8c", 0.0971, 0.0971, 0.0971], ["O", "8c", 0.3022, 0.3022, 0.3022], ["O", "24f", 0.0091, 0.3667, 0.2524]], "relaxed_in": "r²SCAN+U (U = 1 eV on V)", "starting_structure": "a guess, made by putting other elements into another crystal's structure, and relaxing or resizing it with learned potentials"}, "ground_state": {"method": "r²SCAN+U", "program": "dft", "energy_above_hull_meV_per_atom": 15, "magnetic_order": "none"}, "notes_on_the_results": {"notes": ["Its energy isn't settled. It seems to shift the Fermi level of so small a supercell, which can make its energy far too high. In a supercell of 66 atoms that repeats every 10.3 Å, the calculation gave 6.52 eV for the vacancy, against V's fitted energy. The cell's net moment changed by 1.00 μB. A lone vacancy's energy in this crystal may be very different, so nothing here counts as a value. A learned potential (PET-OMat) gave DFT its first guess.", "The remaining notes are on the crystal's structure and ground state.", "Another structure of this formula, one built by analogy with a form of Bi₁₂ZnO₂₀, in space group I222, which starts out like the crystal and relaxes to a lower minimum, lies 7 meV per atom below the crystal.", "The ground state's Fermi level lies about 0.3 eV above a gap of about 2.9 eV, with 1 electron between them for every 33 atoms. A functional without exact exchange, or a high symmetry, can spread out a carrier that the real crystal traps.", "The crystal comes out as a metal with its U, which suits insulators: a U favours moments, and an order of charges or orbitals that would open a gap can be missed.", "Spin–orbit coupling takes the ground state's density of states at the Fermi level from 0.22 to 0.16 per eV per atom."]}, "run_times": {"this_property": ["The learned potential PET-OMat, relaxations of a supercell with a vacancy (65 atoms, 1 defect position): 87 s on 16 vCPUs (AMD EPYC).", "r²SCAN+U relaxation in a fixed cell, 5 runs (3×3×3 k-mesh): from 44 s (65 atoms, 8 steps) to 3.2 min (65 atoms, spin-polarised, 7 steps) on 16 vCPUs (AMD EPYC), summing to 8.0 min.", "r²SCAN+U single point, 9 runs: from 22 s (33 atoms, 256 k-points) to 5.5 min (65 atoms, 128 k-points, spin-polarised) on 16 vCPUs (AMD EPYC), summing to 20 min.", "r²SCAN+U single point (33 atoms, 54 k-points): 28 s on 4 vCPUs (AMD EPYC).", "Together these used 7.9 vCPU-hours.", "Its runs, timed or not, include those on the perfect crystal, but not any shared ones behind its element's energy."]}}